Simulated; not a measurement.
{"material": "monolayer PbI₂ on In(101)", "family": "contacts to monolayer semiconductors", "design": {"channel": "PbI2", "contact": "In", "face": null}, "system": "monolayer PbI₂ on In(101)", "channel": "PbI₂", "contact": "In", "contact_structure": "body-centred tetragonal", "contact_face": "(101)", "method": "One unstrained sheet on a slab of the contact, relaxed in r²SCAN+rVV10 by our DFT code, with 0.1 eV of Gaussian smearing, from a structure that the learned potential PET-MAD had chosen and relaxed. The Fermi level and the electrostatic potential are from r²SCAN+rVV10 single points in our DFT code. The work of separation is from r²SCAN+rVV10 single points on the whole and its two parts, in our DFT code. The free sheet's HSE06 band edges, from our DFT code, with spin–orbit shifts from HSE06 runs with and without the coupling in our DFT code, are placed by the electrostatic potential at the sheet's innermost atoms. The values are the cells' weighted mean. The check against measurements used spin–orbit shifts from r²SCAN+rVV10 in VASP, and wasn't repeated with the shifts that are used here.", "check_against_measurements": {"summary": "Against published spectra of 18 monolayers on clean conductors (such as those of Bruix et al.), hole barriers were 0.20 eV off (root mean square, and 0.64 at worst), and the change from one channel to another 0.13 eV off, while three monolayer transistors' electron barriers (Xing et al. and Liu et al.) were 0.16 to 0.63 eV under the calculated ones. The change from one contact to another is much less sure: in those spectra it was 0.23 eV off, no better than predicting no change (0.20), and in devices, mostly of thicker flakes that were calculated as one sheet, it was 0.34 eV off against 0.42, a gain that rests on one laboratory's series, with only 5 of 14 large calculated changes measured at half their size or more. One more measured contact gave no result, as its relaxation didn't settle. A later comparison, with one spectrum each of MoSSe, WSSe, PtTe₂, phosphorene, arsenene and PbI₂ (such as that of Sakano et al.), was worse: their hole barriers were 0.38 eV off (0.73 for phosphorene), and a change of channel 0.41 eV, against 0.73 for predicting none. Beyond those, only the dichalcogenides of Mo and W, PtSe₂, InSe and GaSe were compared. The other properties, the metallic compounds and most of the other contacts weren't.", "properties": {"electron barrier": {"bar": "missed, with an error of 0.23 eV in a change of contact in spectra, against 0.20 for predicting no change, though it met the bar in devices and, over all the spectra, for a change of channel", "least_change_taken_as_resolved": "0.45 eV"}, "hole barrier": {"bar": "missed, with an error of 0.23 eV in a change of contact in spectra, against 0.20 for predicting no change, though it met the bar in devices and, over all the spectra, for a change of channel", "least_change_taken_as_resolved": "0.45 eV"}}, "failed": {"a barrier's change between two contacts, against spectra": "an error in a change of 0.23 eV, against a bar of 0.40 and 0.20 for predicting no change, though it beat that against devices"}}, "limits": "This is an ideal, clean and static contact to an undoped sheet, unlike a metal that is evaporated straight onto one. The free sheet's edges are moved rigidly, which leaves out the contact's screening of the gap and the mixing of their states. Barriers read from transistors can be far lower. Only pure Fe, Co and Ni have spin, and no charge density wave is looked for, though a contact's free top layer can relax into one. The sheet can shift one thin slab's work function by up to about 0.3 eV.", "caution": "Some of these results are doubtful; see the notes after them.", "definitions": "The electron barrier is the sheet's conduction edge less the Fermi level, and the hole barrier the Fermi level less its valence edge. The spacing is between the two facing planes of atoms. The work of separation parts the two without letting either relax.", "free_sheet": {"structure": "1T", "lattice_A": [4.556, 4.556], "ionisation_energy_eV": 6.732, "electron_affinity_eV": 4.278}, "values": {"electron_barrier_eV": -0.37, "hole_barrier_eV": 2.824, "work_function_of_slab_underside_eV": 3.947, "vacuum_level_change_on_adding_sheet_eV": -0.06, "rigid_work_of_separation_J_per_m2": 0.247, "spacing_between_outer_planes_A": 3.57}, "cells": [{"contact_thickness": "4 planes", "contact_strains": [0.025, -0.0168], "area_A2": 143.79, "weight": 0.5, "values": {"electron_barrier_eV": -0.412, "hole_barrier_eV": 2.866, "work_function_of_slab_underside_eV": 3.906, "vacuum_level_change_on_adding_sheet_eV": -0.052, "rigid_work_of_separation_J_per_m2": 0.25, "spacing_between_outer_planes_A": 3.562}, "largest_force_eV_per_A": 0.019, "structure_from_learned_potential": {"cell_A": [[-2.278, 11.836, 0.0], [-11.389, -3.945, 0.0], [0.0, 0.0, 29.31]], "symbols": ["I", "Pb", "I", "I", "Pb", "I", "I", "Pb", "I", "I", "Pb", "I", "I", "Pb", "I", "I", "Pb", "I", "I", "Pb", "I", "I", "Pb", "I", "In", "In", "In", "In", "In", "In", "In", "In", "In", "In", "In", "In", "In", "In", "In", "In", "In", "In", "In", "In", "In", "In", "In", "In", "In", "In", "In", "In", "In", "In", "In", "In", "In", "In", "In", "In", "In", "In", "In", "In", "In", "In", "In", "In", "In", "In", "In", "In", "In", "In", "In", "In", "In", "In", "In", "In", "In", "In", "In", "In"], "positions_A": [[-10.593, -0.166, 22.31], [-10.602, 2.474, 20.43], [-8.317, 1.15, 18.538], [-12.879, 3.788, 22.307], [-12.869, 6.418, 20.408], [-10.595, 5.085, 18.507], [-6.038, -0.158, 22.31], [-6.033, 2.476, 20.42], [-3.759, 1.141, 18.516], [-8.31, 3.785, 22.307], [-8.312, 6.41, 20.399], [-6.029, 5.092, 18.495], [-10.584, 7.717, 22.3], [-10.598, 10.355, 20.424], [-8.306, 9.049, 18.521], [-1.472, -0.155, 22.304], [-1.478, 2.47, 20.402], [0.803, 1.148, 18.502], [-3.747, 3.782, 22.302], [-3.764, 6.414, 20.409], [-1.478, 5.107, 18.51], [-6.041, 7.721, 22.304], [-6.035, 10.36, 20.429], [-3.76, 9.042, 18.513], [-0.063, -0.078, 15.033], [-2.742, 1.576, 15.032], [-5.656, -0.299, 15.004], [-8.535, -2.122, 15.01], [-2.644, 4.937, 15.025], [-5.514, 3.106, 15.015], [-8.388, 1.286, 15.03], [-11.263, -0.558, 15.014], [-2.447, 8.368, 15.013], [-5.324, 6.584, 15.028], [-8.235, 4.692, 15.015], [-11.114, 2.856, 15.022], [-5.218, 9.968, 15.011], [-8.098, 8.078, 15.034], [-10.963, 6.31, 15.024], [-10.498, -2.402, 12.31], [-1.842, 3.122, 12.31], [-4.728, 1.281, 12.31], [-7.613, -0.561, 12.31], [-1.69, 6.541, 12.31], [-4.576, 4.7, 12.31], [-7.461, 2.859, 12.31], [-10.346, 1.018, 12.31], [-12.928, 6.015, 12.31], [-4.424, 8.119, 12.31], [-7.309, 6.278, 12.31], [-10.194, 4.437, 12.31], [-1.994, -0.298, 12.31], [-7.157, 9.697, 12.31], [-10.042, 7.856, 12.31], [-9.607, -0.858, 9.695], [-0.951, 4.665, 9.695], [-3.836, 2.824, 9.695], [-6.722, 0.983, 9.695], [-12.188, 4.139, 9.695], [-3.684, 6.244, 9.695], [-6.57, 4.402, 9.695], [-9.455, 2.561, 9.695], [-12.037, 7.559, 9.695], [-3.533, 9.663, 9.695], [-6.418, 7.822, 9.695], [-9.303, 5.98, 9.695], [-1.103, 1.246, 9.695], [-3.988, -0.595, 9.695], [-9.151, 9.4, 9.695], [-8.716, 0.685, 7.0], [-11.449, 2.264, 7.0], [-2.945, 4.368, 7.0], [-5.83, 2.527, 7.0], [-11.297, 5.683, 7.0], [-2.793, 7.787, 7.0], [-5.679, 5.946, 7.0], [-8.564, 4.105, 7.0], [-8.868, -2.734, 7.0], [-2.641, 11.206, 7.0], [-5.527, 9.365, 7.0], [-8.412, 7.524, 7.0], [-11.601, -1.156, 7.0], [-3.097, 0.948, 7.0], [-5.982, -0.893, 7.0]]}, "structure_after_dft": {"cell_A": [[-2.278, 11.836, 0.0], [-11.389, -3.945, 0.0], [0.0, 0.0, 29.31]], "symbols": ["I", "Pb", "I", "I", "Pb", "I", "I", "Pb", "I", "I", "Pb", "I", "I", "Pb", "I", "I", "Pb", "I", "I", "Pb", "I", "I", "Pb", "I", "In", "In", "In", "In", "In", "In", "In", "In", "In", "In", "In", "In", "In", "In", "In", "In", "In", "In", "In", "In", "In", "In", "In", "In", "In", "In", "In", "In", "In", "In", "In", "In", "In", "In", "In", "In", "In", "In", "In", "In", "In", "In", "In", "In", "In", "In", "In", "In", "In", "In", "In", "In", "In", "In", "In", "In", "In", "In", "In", "In"], "positions_A": [[-10.6, -0.177, 22.277], [-10.594, 2.47, 20.408], [-8.316, 1.156, 18.5], [-12.878, 3.795, 22.275], [-12.868, 6.411, 20.366], [-10.589, 5.074, 18.474], [-6.042, -0.162, 22.287], [-6.033, 2.469, 20.398], [-3.771, 1.142, 18.481], [-8.307, 3.796, 22.282], [-8.308, 6.408, 20.371], [-6.026, 5.088, 18.472], [-10.589, 7.715, 22.261], [-10.592, 10.356, 20.394], [-8.31, 9.054, 18.482], [-1.467, -0.157, 22.262], [-1.477, 2.466, 20.368], [0.808, 1.157, 18.467], [-3.744, 3.779, 22.271], [-3.759, 6.412, 20.385], [-1.469, 5.114, 18.482], [-6.042, 7.718, 22.272], [-6.04, 10.359, 20.399], [-3.773, 9.042, 18.483], [-0.065, -0.103, 14.914], [-2.748, 1.534, 14.909], [-5.67, -0.328, 14.936], [-8.536, -2.166, 14.923], [-2.652, 4.912, 14.908], [-5.516, 3.068, 14.922], [-8.403, 1.248, 14.893], [-11.275, -0.588, 14.933], [-2.46, 8.345, 14.916], [-5.339, 6.542, 14.925], [-8.249, 4.656, 14.925], [-11.129, 2.82, 14.925], [-5.224, 9.933, 14.916], [-8.096, 8.048, 14.902], [-10.976, 6.273, 14.92], [-10.498, -2.402, 12.298], [-1.842, 3.122, 12.298], [-4.728, 1.281, 12.298], [-7.613, -0.561, 12.298], [-1.69, 6.541, 12.298], [-4.576, 4.7, 12.298], [-7.461, 2.859, 12.298], [-10.346, 1.018, 12.298], [-12.928, 6.015, 12.298], [-4.424, 8.119, 12.298], [-7.309, 6.278, 12.298], [-10.194, 4.437, 12.298], [-1.994, -0.298, 12.298], [-7.157, 9.697, 12.298], [-10.042, 7.856, 12.298], [-9.607, -0.858, 9.73], [-0.951, 4.665, 9.73], [-3.836, 2.824, 9.73], [-6.722, 0.983, 9.73], [-12.188, 4.139, 9.73], [-3.684, 6.244, 9.73], [-6.57, 4.402, 9.73], [-9.455, 2.561, 9.73], [-12.037, 7.559, 9.73], [-3.533, 9.663, 9.73], [-6.418, 7.822, 9.73], [-9.303, 5.98, 9.73], [-1.103, 1.246, 9.73], [-3.988, -0.595, 9.73], [-9.151, 9.4, 9.73], [-8.716, 0.685, 7.12], [-11.449, 2.264, 7.12], [-2.945, 4.368, 7.12], [-5.83, 2.527, 7.12], [-11.297, 5.683, 7.12], [-2.793, 7.787, 7.12], [-5.679, 5.946, 7.12], [-8.564, 4.105, 7.12], [-8.868, -2.734, 7.12], [-2.641, 11.206, 7.12], [-5.527, 9.365, 7.12], [-8.412, 7.524, 7.12], [-11.601, -1.156, 7.12], [-3.097, 0.948, 7.12], [-5.982, -0.893, 7.12]]}}, {"contact_thickness": "5 planes", "contact_strains": [0.025, -0.0168], "area_A2": 143.79, "weight": 0.5, "values": {"electron_barrier_eV": -0.328, "hole_barrier_eV": 2.782, "work_function_of_slab_underside_eV": 3.989, "vacuum_level_change_on_adding_sheet_eV": -0.068, "rigid_work_of_separation_J_per_m2": 0.243, "spacing_between_outer_planes_A": 3.577}, "largest_force_eV_per_A": 0.005, "structure_from_learned_potential": {"cell_A": [[-2.278, 11.836, 0.0], [-11.389, -3.945, 0.0], [0.0, 0.0, 32.055]], "symbols": ["I", "Pb", "I", "I", "Pb", "I", "I", "Pb", "I", "I", "Pb", "I", "I", "Pb", "I", "I", "Pb", "I", "I", "Pb", "I", "I", "Pb", "I", "In", "In", "In", "In", "In", "In", "In", "In", "In", "In", "In", "In", "In", "In", "In", "In", "In", "In", "In", "In", "In", "In", "In", "In", "In", "In", "In", "In", "In", "In", "In", "In", "In", "In", "In", "In", "In", "In", "In", "In", "In", "In", "In", "In", "In", "In", "In", "In", "In", "In", "In", "In", "In", "In", "In", "In", "In", "In", "In", "In", "In", "In", "In", "In", "In", "In", "In", "In", "In", "In", "In", "In", "In", "In", "In"], "positions_A": [[-22.541, 7.919, 25.049], [-22.549, 10.548, 23.153], [-20.267, 9.24, 21.241], [-24.826, 11.857, 25.046], [-24.83, 14.498, 23.171], [-22.548, 13.182, 21.267], [-17.992, 7.924, 25.048], [-18.002, 10.557, 23.154], [-15.715, 9.237, 21.267], [-20.277, 11.869, 25.049], [-20.269, 14.501, 23.16], [-17.996, 13.178, 21.248], [-22.544, 15.82, 25.049], [-22.545, 18.45, 23.15], [-20.268, 17.122, 21.246], [-13.441, 7.923, 25.055], [-13.441, 10.559, 23.165], [-11.161, 9.228, 21.268], [-15.719, 11.87, 25.048], [-15.718, 14.496, 23.143], [-13.434, 13.175, 21.244], [-17.985, 15.81, 25.047], [-17.999, 18.441, 23.16], [-15.711, 17.13, 21.256], [-0.029, -0.033, 17.733], [-2.789, 1.543, 17.749], [-5.659, -0.306, 17.744], [-8.528, -2.104, 17.747], [-2.606, 4.966, 17.749], [-5.496, 3.141, 17.752], [-8.405, 1.275, 17.742], [-11.286, -0.577, 17.75], [-2.497, 8.339, 17.758], [-5.366, 6.559, 17.742], [-8.234, 4.688, 17.747], [-11.108, 2.9, 17.74], [-5.182, 9.995, 17.749], [-8.108, 8.104, 17.744], [-10.982, 6.29, 17.738], [-10.498, -2.402, 15.026], [-1.842, 3.122, 15.026], [-4.728, 1.281, 15.026], [-7.613, -0.561, 15.026], [-1.69, 6.541, 15.026], [-4.576, 4.7, 15.026], [-7.461, 2.859, 15.026], [-10.346, 1.018, 15.026], [-12.928, 6.015, 15.026], [-4.424, 8.119, 15.026], [-7.309, 6.278, 15.026], [-10.194, 4.437, 15.026], [-1.994, -0.298, 15.026], [-7.157, 9.697, 15.026], [-10.042, 7.856, 15.026], [-9.607, -0.858, 12.365], [-0.951, 4.665, 12.365], [-3.836, 2.824, 12.365], [-6.722, 0.983, 12.365], [-12.188, 4.139, 12.365], [-3.684, 6.244, 12.365], [-6.57, 4.402, 12.365], [-9.455, 2.561, 12.365], [-12.037, 7.559, 12.365], [-3.533, 9.663, 12.365], [-6.418, 7.822, 12.365], [-9.303, 5.98, 12.365], [-1.103, 1.246, 12.365], [-3.988, -0.595, 12.365], [-9.151, 9.4, 12.365], [-8.716, 0.685, 9.71], [-11.449, 2.264, 9.71], [-2.945, 4.368, 9.71], [-5.83, 2.527, 9.71], [-11.297, 5.683, 9.71], [-2.793, 7.787, 9.71], [-5.679, 5.946, 9.71], [-8.564, 4.105, 9.71], [-8.868, -2.734, 9.71], [-2.641, 11.206, 9.71], [-5.527, 9.365, 9.71], [-8.412, 7.524, 9.71], [-11.601, -1.156, 9.71], [-3.097, 0.948, 9.71], [-5.982, -0.893, 9.71], [-7.824, 2.229, 7.0], [-10.558, 3.807, 7.0], [-2.054, 5.911, 7.0], [-4.939, 4.07, 7.0], [-10.406, 7.226, 7.0], [-1.902, 9.331, 7.0], [-4.787, 7.49, 7.0], [-7.673, 5.648, 7.0], [-7.976, -1.19, 7.0], [-10.862, -3.032, 7.0], [-4.636, 10.909, 7.0], [-7.521, 9.068, 7.0], [-10.71, 0.388, 7.0], [-2.206, 2.492, 7.0], [-5.091, 0.651, 7.0]]}, "structure_after_dft": {"cell_A": [[-2.278, 11.836, 0.0], [-11.389, -3.945, 0.0], [0.0, 0.0, 32.055]], "symbols": ["I", "Pb", "I", "I", "Pb", "I", "I", "Pb", "I", "I", "Pb", "I", "I", "Pb", "I", "I", "Pb", "I", "I", "Pb", "I", "I", "Pb", "I", "In", "In", "In", "In", "In", "In", "In", "In", "In", "In", "In", "In", "In", "In", "In", "In", "In", "In", "In", "In", "In", "In", "In", "In", "In", "In", "In", "In", "In", "In", "In", "In", "In", "In", "In", "In", "In", "In", "In", "In", "In", "In", "In", "In", "In", "In", "In", "In", "In", "In", "In", "In", "In", "In", "In", "In", "In", "In", "In", "In", "In", "In", "In", "In", "In", "In", "In", "In", "In", "In", "In", "In", "In", "In", "In"], "positions_A": [[-22.539, 7.921, 25.071], [-22.548, 10.551, 23.188], [-20.263, 9.247, 21.279], [-24.832, 11.855, 25.074], [-24.83, 14.5, 23.213], [-22.559, 13.189, 21.292], [-17.997, 7.913, 25.072], [-17.996, 10.555, 23.2], [-15.716, 9.243, 21.292], [-20.278, 11.871, 25.077], [-20.272, 14.499, 23.19], [-18.002, 13.172, 21.281], [-22.542, 15.824, 25.078], [-22.546, 18.442, 23.177], [-20.265, 17.126, 21.273], [-13.448, 7.924, 25.086], [-13.436, 10.555, 23.198], [-11.168, 9.224, 21.286], [-15.712, 11.879, 25.075], [-15.712, 14.494, 23.174], [-13.43, 13.173, 21.273], [-17.984, 15.808, 25.066], [-17.993, 18.442, 23.191], [-15.704, 17.142, 21.283], [0.079, 0.139, 17.733], [-2.68, 1.706, 17.676], [-5.546, -0.143, 17.711], [-8.418, -1.947, 17.683], [-2.499, 5.132, 17.71], [-5.387, 3.301, 17.723], [-8.298, 1.444, 17.704], [-11.175, -0.414, 17.708], [-2.378, 8.515, 17.679], [-5.252, 6.721, 17.705], [-8.121, 4.854, 17.682], [-11.003, 3.061, 17.719], [-5.07, 10.152, 17.711], [-7.991, 8.273, 17.715], [-10.866, 6.454, 17.716], [-10.498, -2.402, 14.987], [-1.842, 3.122, 14.987], [-4.728, 1.281, 14.987], [-7.613, -0.561, 14.987], [-1.69, 6.541, 14.987], [-4.576, 4.7, 14.987], [-7.461, 2.859, 14.987], [-10.346, 1.018, 14.987], [-12.928, 6.015, 14.987], [-4.424, 8.119, 14.987], [-7.309, 6.278, 14.987], [-10.194, 4.437, 14.987], [-1.994, -0.298, 14.987], [-7.157, 9.697, 14.987], [-10.042, 7.856, 14.987], [-9.607, -0.858, 12.354], [-0.951, 4.665, 12.354], [-3.836, 2.824, 12.354], [-6.722, 0.983, 12.354], [-12.188, 4.139, 12.354], [-3.684, 6.244, 12.354], [-6.57, 4.402, 12.354], [-9.455, 2.561, 12.354], [-12.037, 7.559, 12.354], [-3.533, 9.663, 12.354], [-6.418, 7.822, 12.354], [-9.303, 5.98, 12.354], [-1.103, 1.246, 12.354], [-3.988, -0.595, 12.354], [-9.151, 9.4, 12.354], [-8.716, 0.685, 9.723], [-11.449, 2.264, 9.723], [-2.945, 4.368, 9.723], [-5.83, 2.527, 9.723], [-11.297, 5.683, 9.723], [-2.793, 7.787, 9.723], [-5.679, 5.946, 9.723], [-8.564, 4.105, 9.723], [-8.868, -2.734, 9.723], [-2.641, 11.206, 9.723], [-5.527, 9.365, 9.723], [-8.412, 7.524, 9.723], [-11.601, -1.156, 9.723], [-3.097, 0.948, 9.723], [-5.982, -0.893, 9.723], [-7.824, 2.229, 7.029], [-10.558, 3.807, 7.029], [-2.054, 5.911, 7.029], [-4.939, 4.07, 7.029], [-10.406, 7.226, 7.029], [-1.902, 9.331, 7.029], [-4.787, 7.49, 7.029], [-7.673, 5.648, 7.029], [-7.976, -1.19, 7.029], [-10.862, -3.032, 7.029], [-4.636, 10.909, 7.029], [-7.521, 9.068, 7.029], [-10.71, 0.388, 7.029], [-2.206, 2.492, 7.029], [-5.091, 0.651, 7.029]]}}], "notes_on_the_results": {"notes": ["a negative electron barrier means that there is none, and its size is overstated, by up to 0.62 eV, since in the slab's own method, which has no spin–orbit coupling, that band begins to fill so much later"]}, "run_times": ["starting structure from the learned potential PET-MAD, 2 runs (84 to 99 atoms): 27 to 31 s each on 16 vCPUs (AMD EPYC).", "r²SCAN+rVV10 relaxation in our DFT code (84 atoms): 660 s on 16 vCPUs (AMD EPYC).", "r²SCAN+rVV10 single point in our DFT code, 2 runs (84 to 99 atoms): 156 to 211 s each on 60 vCPUs (AMD EPYC).", "r²SCAN+rVV10 single points on the whole and its two parts in our DFT code (84 atoms): 393 s on 16 vCPUs (Intel Xeon).", "r²SCAN+rVV10 relaxation in our DFT code (99 atoms): 800 s on 60 vCPUs (Intel Xeon).", "r²SCAN+rVV10 single points on the whole and its two parts in our DFT code (99 atoms): 145 s on 60 vCPUs (AMD EPYC).", "HSE06 run on the free sheet of PbI₂ for its spin–orbit shifts, without the coupling, started from r²SCAN, in our DFT code (3 atoms): 760 s on 16 vCPUs (Intel Xeon).", "HSE06 run on the free sheet of PbI₂ for its spin–orbit shifts, with the coupling, started from r²SCAN, in our DFT code (3 atoms): 3,174 s on 16 vCPUs (Intel Xeon)."]}